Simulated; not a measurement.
{"formula": "RhPt5B3", "space_group": "C2/m", "property": "plasma frequency and Fermi velocity", "method": {"name": "r²SCAN", "program": "The DFT code and BoltzTraP2 26.3.1", "known_error": "In our tests on 28 metals, its plasma frequencies missed the measured ones by 13% in the median and were mostly too high, most of all in the magnets Fe and FeSn, at 1.7 and 2.6 times the measured."}, "notes": ["BoltzTraP2 interpolated the bands from 5216 irreducible k-points. The sums over the Fermi surface are at 300 K, without spin–orbit coupling. The plasma frequency is Drude's, unscreened. All electrons are taken to have one mean free path λ, which isn't calculated. Correlations that make electrons heavier are left out."], "values": {"plasma_frequency_eV": 4.54, "rms_fermi_velocity_1e5_m_per_s": 6.66, "resistivity_times_mean_free_path_1e-16_ohm_m2": 16.8, "lowest_plasma_frequency_eV": 3.12, "highest_plasma_frequency_eV": 5.22, "resistivity_times_mean_free_path_along_best_axis_1e-16_ohm_m2": 13.0, "resistivity_times_mean_free_path_along_worst_axis_1e-16_ohm_m2": 31.4}, "structure": {"cell": {"a": 9.516, "b": 7.037, "c": 7.702, "beta": 113.47}, "sites": [["Rh", "4i", 0.0991, 0, 0.2976], ["Pt", "4g", 0, 0.2997, 0], ["Pt", "4i", 0.2329, 0, 0.0331], ["Pt", "4i", 0.4365, 0, 0.635], ["Pt", "8j", 0.1676, 0.1998, 0.6655], ["B", "2a", 0, 0, 0], ["B", "2c", 0, 0, 0.5], ["B", "4i", 0.3274, 0, 0.3353], ["B", "4i", 0.3334, 0, 0.8321]], "relaxed_in": "r²SCAN", "starting_structure": "a calculated one from the Alexandria database"}, "ground_state": {"method": "r²SCAN", "program": "dft", "energy_above_hull_meV_per_atom": 67, "magnetic_order": "none"}, "notes_on_the_results": {"notes": ["The plasma frequency is 5.22 eV along b, 4.98 at 17° from c and 3.12 at 17° from the normal to the bc plane, with a root mean square of 4.54. On their own k-mesh, these sums have 0.23 states per eV and atom at the Fermi level.", "The resistivity times λ is 13.0 × 10⁻¹⁶ Ω m² along b, 14.3 at 19° from c and 31.4 at 19° from the normal to the bc plane, with a harmonic mean of 16.8."]}, "run_times": {"this_property": ["r²SCAN single point with band energies, 16 runs (18 atoms, 196 k-points): from 29 s (bands at 93 k-points) to 83 s (bands at 869 k-points) on 16 vCPUs, summing to 15 min.", "BoltzTraP2, band interpolation and Boltzmann transport, 4 runs (18 atoms, 5 bands): from 6 s (93 irreducible k-points) to 18 s (1,842 irreducible k-points) on 4 vCPUs (Intel Xeon), summing to 38 s.", "BoltzTraP2, band interpolation and Boltzmann transport (18 atoms, 5 bands, 5,216 irreducible k-points): 59 s on 32 vCPUs (AMD EPYC).", "Together these used 4.5 vCPU-hours."]}}